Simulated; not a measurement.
{"material": "amorphous Ni₆₀B₄₀", "nominal_atomic_percent": {"B": 40.0, "Ni": 60.0}, "how_its_cells_were_made": "The learned potential PET-MAD-S 1.6 cooled 6 melts of about 100 atoms (starting temperature 2200 to 2300 K) at 60 to 64 K/ps, with its pressure corrected to DFT's, to 45% of their starting temperature, and then to 300 K in a few ps. VASP, in r²SCAN at one k-point, without spin, then relaxed each glass's atoms and volume at 0 K. So fast a quench leaves more disorder than a real glass has, and the composition may really crystallise or unmix.", "cell": "Number 2 of 6. One cell's values scatter about the glass's.", "atoms_in_the_cell": {"B": 40, "Ni": 60}, "structure": {"method": "A learned potential's quench, relaxed in r²SCAN by VASP.", "cubic_cell_side_angstrom": 9.524, "positions_angstrom": {"B": [[2.36, 6.11, 6.54], [8.32, 8.16, 7.62], [5.88, 1.31, 1.24], [1.97, 6.8, 2.2], [3.49, 0.7, 4.16], [6.12, 8.32, 5.23], [4.85, 4.09, 2.68], [5.19, 0.33, 4.64], [6.2, 2.74, 7.0], [7.23, 5.1, 1.82], [2.96, 0.6, 8.21], [2.26, 9.49, 0.24], [7.27, 7.55, 9.15], [1.37, 2.85, 6.81], [8.43, 9.1, 2.15], [1.74, 4.02, 4.15], [4.84, 5.42, 9.44], [3.66, 6.86, 2.71], [5.78, 6.55, 5.07], [8.85, 4.52, 8.65], [8.2, 1.32, 5.42], [4.74, 7.97, 1.68], [8.24, 4.64, 4.81], [0.31, 1.45, 6.05], [8.76, 5.05, 0.86], [4.99, 3.73, 4.42], [5.42, 5.76, 7.8], [1.88, 3.32, 0.92], [8.16, 8.04, 3.58], [7.96, 2.06, 3.73], [8.71, 1.42, 9.29], [0.09, 7.5, 4.57], [1.56, 6.47, 8.24], [4.74, 8.9, 7.83], [4.77, 2.26, 0.2], [2.58, 7.87, 5.97], [0.57, 8.32, 8.15], [0.44, 6.09, 1.73], [2.99, 1.91, 6.84], [1.99, 0.98, 3.08]], "Ni": [[4.39, 0.07, 0.22], [2.83, 4.14, 5.81], [2.87, 8.05, 8.14], [5.48, 4.71, 6.12], [7.86, 6.51, 4.93], [8.67, 0.58, 7.43], [6.23, 7.46, 3.28], [5.28, 7.37, 9.07], [3.44, 2.85, 3.41], [9.02, 6.53, 8.59], [7.1, 3.06, 5.3], [6.53, 8.85, 1.26], [0.42, 7.9, 2.71], [1.09, 2.76, 2.71], [8.72, 8.95, 0.06], [2.3, 4.91, 2.48], [3.83, 3.97, 0.92], [5.96, 2.34, 3.3], [3.74, 0.01, 6.21], [2.13, 6.5, 4.56], [0.21, 5.49, 3.72], [8.99, 2.86, 7.57], [0.72, 0.57, 1.52], [1.25, 5.07, 0.2], [4.13, 8.09, 4.3], [4.6, 2.21, 5.52], [4.32, 6.95, 6.46], [0.53, 7.16, 6.42], [2.7, 3.08, 8.41], [3.33, 5.39, 8.09], [5.35, 5.83, 1.75], [6.7, 7.13, 6.98], [8.26, 8.71, 5.6], [7.06, 0.21, 3.76], [8.04, 6.91, 1.54], [6.52, 4.91, 3.75], [2.78, 8.71, 2.13], [6.57, 9.26, 8.34], [9.4, 3.09, 0.55], [7.82, 4.85, 6.89], [1.42, 9.49, 6.79], [4.73, 1.52, 7.85], [6.42, 0.76, 6.16], [1.12, 1.34, 8.76], [6.98, 5.46, 9.3], [2.91, 1.68, 1.26], [6.91, 2.07, 8.85], [1.26, 7.69, 0.41], [8.35, 3.73, 2.74], [5.26, 3.8, 8.39], [0.89, 4.79, 7.23], [2.02, 1.8, 5.09], [6.2, 3.45, 1.23], [3.34, 6.59, 0.72], [9.46, 0.77, 3.86], [7.85, 1.45, 1.68], [4.79, 0.35, 2.64], [1.81, 8.92, 4.46], [4.28, 5.57, 4.1], [0.06, 3.27, 5.06]]}}, "density": {"method": "The volume that VASP's r²SCAN gave after the learned potential's quench.", "known_error": "Against 31 measured amorphous metals it was 3% high on average, and its root-mean-square error in a change was 9%.", "g_per_cm3": 7.6}, "resistivity": {"method": "Calculated by the Kubo–Greenwood formula, in r²SCAN without spin, by our plane-wave PAW DFT code, at 500 eV on a shifted 3×3×3 mesh. The formula's delta function is broadened to a half-width of 0.1 eV at 1/e of its height. The conductivity is averaged over the axes. The structure is VASP's relaxed one, with no thermal motion, so the temperature enters only by the Fermi function. Spin–orbit coupling, localisation beyond the cell, and a real sample's impurities, voids and surfaces are left out.", "known_error": "It narrowly missed our bar on 93 measured amorphous metals with under 40% of Mn, Fe and Co. It was about 10% low on average, and the root-mean-square error of the logarithm was 26% (32% among films), against 53% for one constant. By a split made afterwards, the 71 that are based on transition metals give 21% against 28%, with 83% of clearly different pairs in the right order, where our bar is 85%. All ten that measure over 300 µΩ cm came out at 0.4 to 0.7 of that. Only one of the 93 held nitrogen, and none was a boride or phosphide of an early transition metal.", "cautions": ["Some of these results are doubtful; see the notes after them."], "at_300_k_microohm_cm": 174.0, "at_other_broadenings_microohm_cm": {"0.05 eV": 172.0, "0.2 eV": 172.0, "0.4 eV": 162.0}, "notes_on_the_results": {"cautions": ["In this cell, the program found no broadening at which the conductivity is level at 300 K.", "Among the checked alloys that were calculated at 100 to 200 µΩ cm, one constant did as well as this method (22%), so a small difference from another such alloy may not be real."]}}, "density_of_states": {"method": "Our sums over the same levels, in r²SCAN without spin, by our plane-wave PAW DFT code, each broadened by exp(−x²/s²) with s = 0.15 eV, and counting both spins.", "known_error": "It wasn't checked against measurements. A measured Sommerfeld coefficient is larger than the bare one, by the electrons' coupling to vibrations and spins.", "at_the_fermi_level_per_ev_and_atom": 0.41}, "run_times": ["r²SCAN ground state and Kubo–Greenwood sums in our DFT code (100 atoms): 109 s on 16 vCPUs (AMD EPYC)."]}